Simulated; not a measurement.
{"formula": "AgBiIn4S8", "space_group": "R3m", "property": "Seebeck coefficient against doping and temperature", "of": {"carriers": "electrons"}, "method": {"name": "Boltzmann equation at a constant relaxation time, on r²SCAN's bands with spin–orbit coupling", "program": "The DFT code and BoltzTraP2 26.3.1", "known_error": "In our tests on 18 doped crystals with gaps under 1 eV in r²SCAN, it missed 76 measured coefficients by 24 μV/K in the median, and nine in ten by under 100."}, "notes": ["BoltzTraP2 interpolated the bands from 218 k-points that symmetry leaves distinct, and misses further points near the edges by about 1 meV.", "The undoped values hang on the gap, and the coefficient above all on the assumption that electrons and holes have the same relaxation time. At 300 K they hold only for a perfect crystal, since a real one's defects can outnumber so few carriers.", "Each mass is that of one parabolic band with as many electrons and the same conductivity or Seebeck coefficient. Those are of the electrons alone, and count the undoped crystal's own among them.", "The values without an axis are for grains of all orientations side by side.", "While one sign of carrier conducts, the coefficient depends on how the relaxation time changes with energy, and not on its length. The second set of values has scattering in proportion to the density of states, which in doped crystals missed measurements by more, nearly always falling short, and sometimes had the wrong sign.", "The highest power factor is sought among the dopings of 10¹⁷ to 10²¹ per cm³ that give the coefficient the carriers' own sign, and leave the Fermi level within 0.5 eV of the gap.", "Doping only moves the Fermi level in the static crystal's bands, which is crude at 10²¹ per cm³. Phonon drag and polarons are left out, and whether the crystal can be so doped or so heated isn't calculated.", "The remaining notes are on the crystal's structure and ground state.", "r²SCAN puts Cu's and Ag's filled d levels too high, so such a compound's gap is typically 0.6 to 1.1 eV too narrow, and can close."], "caution": "Some of these results are doubtful; see the notes after them.", "values": {"net_doping_per_cm3": [1e+18, 1e+19, 1e+20, 1e+21], "seebeck_coefficient_microvolt_per_K": {"300 K": [-309, -131, -31, null], "600 K": [-203, -192, -62, null], "900 K": [-148, -162, -90, null]}, "seebeck_coefficient_with_scattering_by_density_of_states_microvolt_per_K": {"300 K": [-266, -99, -15, null], "600 K": [-248, -159, -32, null], "900 K": [-181, -158, -50, null]}, "seebeck_coefficient_by_axis_microvolt_per_K": {"a": {"300 K": [-308, -130, -31, null], "600 K": [-214, -192, -61, null], "900 K": [-156, -166, -89, null]}, "c": {"300 K": [-310, -132, -32, null], "600 K": [-185, -193, -64, null], "900 K": [-136, -156, -92, null]}}, "conductivity_over_relaxation_time_1e18_per_ohm_m_s": {"300 K": [0.12, 1.2, 11, null], "600 K": [0.44, 1.3, 11, null], "900 K": [1.7, 2.2, 10, null]}, "conductivity_over_relaxation_time_by_axis_1e18_per_ohm_m_s": {"a": {"300 K": [0.11, 1.1, 10, null], "600 K": [0.41, 1.2, 9.9, null], "900 K": [1.6, 2.0, 9.6, null]}, "c": {"300 K": [0.13, 1.3, 13, null], "600 K": [0.5, 1.4, 12, null], "900 K": [2.0, 2.5, 12, null]}}, "undoped_seebeck_coefficient_microvolt_per_K": {"300 K": -336, "600 K": -184, "900 K": -146}, "undoped_seebeck_coefficient_with_scattering_by_density_of_states_microvolt_per_K": {"300 K": -518, "600 K": -261, "900 K": -184}, "undoped_seebeck_coefficient_by_axis_microvolt_per_K": {"a": {"300 K": -367, "600 K": -198, "900 K": -154}, "c": {"300 K": -286, "600 K": -160, "900 K": -132}}, "undoped_conductivity_over_relaxation_time_1e18_per_ohm_m_s": {"300 K": 0.0069, "600 K": 0.39, "900 K": 1.7}, "undoped_conductivity_over_relaxation_time_by_axis_1e18_per_ohm_m_s": {"a": {"300 K": 0.0064, "600 K": 0.36, "900 K": 1.5}, "c": {"300 K": 0.0079, "600 K": 0.44, "900 K": 1.9}}, "undoped_carriers_of_each_sign_per_cm3": {"300 K": 4.9e+16, "600 K": 2.8e+18, "900 K": 1.3e+19}, "fermi_level_above_the_conduction_band_bottom_eV": {"300 K": [-0.02, 0.06, 0.32, null], "600 K": [-0.04, 0.04, 0.31, null], "900 K": [0.01, 0.04, 0.3, null]}, "conductivity_mass_in_electron_masses": {"300 K": [0.24, 0.23, 0.26, null], "600 K": [0.24, 0.24, 0.26, null], "900 K": [0.25, 0.25, 0.27, null]}, "seebeck_mass_in_electron_masses": {"300 K": [0.24, 0.23, 0.23, null], "600 K": [0.23, 0.23, 0.23, null], "900 K": [0.23, 0.23, 0.23, null]}, "highest_power_factor_over_relaxation_time_1e10_W_per_m_K2_s": {"300 K": 2.1, "600 K": 5.4, "900 K": 9.1}, "doping_at_that_power_factor_per_cm3": {"300 K": 1e+19, "600 K": 3e+19, "900 K": 6e+19}, "seebeck_coefficient_at_that_power_factor_microvolt_per_K": {"300 K": -131, "600 K": -133, "900 K": -120}, "gap_of_these_bands_eV": 0.33}, "structure": {"cell": {"a": 7.782, "c": 19.203}, "sites": [["Ag", "3a", 0, 0, 0], ["Bi", "3a", 0, 0, 0.3663], ["In", "3a", 0, 0, 0.7494], ["In", "9b", 0.1595, 0.8405, 0.2069], ["S", "3a", 0, 0, 0.1308], ["S", "3a", 0, 0, 0.6152], ["S", "9b", 0.1611, 0.8389, 0.4648], ["S", "9b", 0.1732, 0.8268, 0.9487]], "relaxed_in": "r²SCAN", "starting_structure": "a calculated one from the Alexandria database"}, "ground_state": {"method": "r²SCAN", "program": "dft", "energy_above_hull_meV_per_atom": 22, "magnetic_order": "none"}, "notes_on_the_results": {"notes": ["The undoped crystal's own electrons and holes change the coefficient by 10 μV/K or more up to 10¹⁹ per cm³ at 600 K and up to 10¹⁹ at 900 K, and the second set's often at heavier doping and lower temperature too. Those values hang on the gap, and on giving electrons and holes the same relaxation time. r²SCAN usually makes a gap too narrow. HSE06 gives these bands a gap of 0.66 eV.", "The bands have a gap of 0.33 eV, against a gap of 0.36 eV without spin–orbit coupling.", "Within 0.3 eV of their bottom, the conduction bands have minima at Γ (one valley).", "A null Seebeck coefficient at one doping is where the Fermi level would lie over 0.5 eV beyond the gap, which wasn't calculated."]}, "run_times": {"this_property": ["r²SCAN+SOC single point with band energies, 3 runs (14 atoms, 4×4×4 k-mesh): from 21 s (bands at 19 k-points) to 56 s (bands at 106 k-points) on 16 vCPUs (AMD EPYC), summing to 2.2 min.", "BoltzTraP2, band interpolation and Boltzmann transport (14 atoms, 22 bands, 218 irreducible k-points): 4 s on 4 vCPUs (AMD EPYC).", "BoltzTraP2, band interpolation and search for valleys (14 atoms, 22 bands, 218 irreducible k-points): 3 s on 4 vCPUs (AMD EPYC).", "Together these used 35 vCPU-minutes."]}}